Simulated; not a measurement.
{"formula": "PbTiS3", "space_group": "Pnma", "property": "Bader charges", "method": {"name": "r²SCAN, with Bader's analysis of the density", "program": "our DFT code", "known_error": "In our tests on over 100 crystals, our DFT code's and VASP's mean charges of an element differed by 0.01 e in the median, and by about 0.3 e at most, in perchlorates, where our DFT code's match a calculation with all the electrons."}, "notes": ["Sites are numbered by element in the order of the structure's list, and are given only where an element's atoms differ by 0.05 e or more.", "A Bader charge is not an oxidation state: in a salt it's usually smaller, and in an alloy it also counts how the atoms share the space.", "Our own script averages the atoms' charges, and gives any maximum of the density on a bond between two like atoms of a non-metal or metalloid to those atoms.", "The values leave out spin–orbit coupling."], "caution": "The crystal's structure or ground state is in some doubt; see the notes after the results.", "structure": {"cell": {"a": 8.857, "b": 3.634, "c": 13.735}, "sites": [["Pb", "4c", 0.0185, 0.25, 0.173], ["Ti", "4c", 0.1608, 0.25, 0.5492], ["S", "4c", 0.0125, 0.25, 0.3987], ["S", "4c", 0.1778, 0.25, 0.9909], ["S", "4c", 0.2594, 0.25, 0.7108]], "relaxed_in": "r²SCAN", "starting_structure": "a calculated one from the Alexandria database"}, "values": {"mean_charges_e": {"Pb": 1.1, "Ti": 1.89, "S": -1.0}, "charges_of_unlike_sites_e": {"S1": -1.02, "S2": -1.02, "S3": -0.95}, "mean_basin_volumes_Å3": {"Pb": 23.8, "Ti": 9.0, "S": 25.9}}, "ground_state": {"method": "r²SCAN", "program": "our DFT code", "energy_above_hull_meV_per_atom": 14, "magnetic_order": "none"}, "notes_on_the_results": {"notes": ["The remaining notes are on the crystal's structure and ground state.", "Spin–orbit coupling narrows the gap in r²SCAN little, if at all. In our tests on such compounds of Pb, Bi or Po, that gap was typically 20 to 30% narrower than HSE06's, which may itself be too wide."]}, "run_times": {"this_property": ["Our DFT code, r²SCAN single point with Bader charges (20 atoms, 84 k-points): 31 s on 4 vCPUs (Intel Xeon)."]}}